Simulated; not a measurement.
{"formula": "K6Si2O7", "space_group": "P2_1/c", "property": "point defect", "of": {"defect": "O vacancy", "site": ["O", "4e", 0.4279, 0.6589, 0.6287]}, "method": {"name": "r²SCAN supercell at one k-point, searched from several starting structures in PBEsol, corrected for its size, and set against HSE06's band edges", "program": "VASP 6.6.1, with our DFT code for the band edges and the permittivity, and pydefect 0.10.1 for the correction", "known_error": "Seven anion vacancies' levels were 0.6 eV from measured ones on average; formation energies were 0.5 eV off for Schottky and Frenkel pairs, nearly all in halides, and a like calculation of neutral oxygen vacancies was 0.8 eV off."}, "notes": ["The remaining notes are on the crystal's structure and ground state.", "The gap in r²SCAN is typically 20 to 30% too narrow, by our tests."], "caution": "Some of these results are doubtful; see the notes after them.", "structure": {"cell": {"a": 6.436, "b": 8.87, "c": 10.855, "beta": 124.88}, "sites": [["K", "4e", 0.1028, 0.2179, 0.2224], ["K", "4e", 0.2931, 0.5262, 0.0454], ["K", "4e", 0.4708, 0.149, 0.0857], ["Si", "4e", 0.174, 0.636, 0.6263], ["O", "2a", 0, 0, 0], ["O", "4e", 0.0054, 0.2147, 0.4346], ["O", "4e", 0.2391, 0.5818, 0.7878], ["O", "4e", 0.4279, 0.6589, 0.6287]], "relaxed_in": "r²SCAN", "starting_structure": "a measured one from the Crystallography Open Database"}, "values": {"host_band_gap_eV": 5.25, "stable_charges": [2, 0], "further_charges_may_be_stable": true, "transition_levels": [{"charges": "+2/0", "above_valence_band_eV": 2.94, "below_conduction_band_eV": 2.31}], "formation_energy_with_fermi_level_at_valence_band_top_eV": {"+2": -4.79, "+1": -1.65, "0": 1.1}, "formation_energy_with_fermi_level_in_mid_gap_eV": 0.46, "growth_for_these_energies": {"favours_the_defect": "most", "chemical_potentials_from_elements_at_0_K_eV": {"O": -5.0}, "in_equilibrium_with": ["elemental K", "solid KSi from the Materials Project"]}, "opposite_growth": {"chemical_potentials_from_elements_at_0_K_eV": {"O": -1.1}, "in_equilibrium_with": ["O₂ gas at 1000 K and 1 bar"], "adds_to_formation_energy_eV": 3.9}, "capture_of_a_carrier": {"charge_before": 0, "captures": "hole", "zero_phonon_line_eV": 2.74, "relaxation_energy_eV": 1.19, "mean_phonon_energy_meV": 69, "huang_rhys_factor": 17.4, "classical_barrier_to_nonradiative_capture_eV": 0.51, "emission_peak_if_radiative_eV": 1.56, "emission_width_at_300_K_eV": 0.72}}, "ground_state": {"method": "r²SCAN", "program": "our DFT code", "energy_above_hull_meV_per_atom": 0, "magnetic_order": "none"}, "notes_on_the_results": {"notes": ["Charges from +2 to 0 were calculated, in a supercell of 60 atoms whose images lie 10.9 Å apart. There, at one mean-value k-point, away from Γ, VASP relaxed eight defect structures with PBEsol, and then, with r²SCAN, the best at each charge that the defect held. A relaxation stops, often at its first step in the second functional, once it is predicted to gain under 4 meV more in the first or 8 meV in the second, and that gain is counted. One that runs out of steps may have up to 50 meV left. The size correction (after Kumagai and Oba) uses a static permittivity of 6.3 to 7.8 by axis. Of three sites it is on the one that is lowest at a charge of +2, by 0.25 and 2.38 eV in PBEsol. Its other charges were started only there, and on another site its levels may differ. Of the four sites that O has, only three were calculated.", "Aligned by the mean electrostatic potential, HSE06's valence-band top lies 0.78 eV below r²SCAN's, and its conduction-band bottom 0.22 eV above r²SCAN's, whose gap is 4.24 eV with the supercell's settings. Unless it is said below, a deep level stays put while those edges move, so its depth changes by that edge's shift.", "The level (+2/0) takes more than one electron at once (negative U), and there the charge +1 lies 0.20 eV higher.", "At a charge of +2, one O atom nearby moves 1.8 Å, to lie between two empty sites, and then has 2 Si at 1.72 Å, while one other O atom moves 1.2 Å towards the site. At a charge of 0, its nearest Si (at first 1.63 Å away) moves about 0.1 Å inwards.", "At a charge of 0 the defect can capture a hole from the valence-band top, which frees 2.74 eV. The atoms then move, by 2.2 amu^½ Å in mass-weighted distance, and give 1.19 eV to phonons, so the emission peaks at 1.56 eV. Of that relaxation, 0.48 eV is the correction for the cell's size, mostly for the ions' polarisation beyond it. The motion and its forces are only those within the cell. By the forces that set off that motion, the phonons' mean energy is 69 meV, and so the Huang–Rhys factor is 17. That makes the band 0.67 eV wide at half its height in the cold, and 0.72 eV at 300 K. The two states' parabolas cross 0.51 eV up, which is the classical barrier to capture without light. Any error in HSE06's gap passes into these energies. This capture is at the level (+1/0), 2.74 eV above the valence-band top and 2.51 eV below the conduction-band bottom. That isn't among the levels above, since the state at a charge of +1 misses being stable by 0.20 eV where it comes nearest. In that state, with one unpaired electron and 66% of the atoms' spin on one Si and two O, its nearest Si (at first 1.63 Å away) moves about 0.1 Å outwards. Stiff modes rule the phonons' mean energy, so the Huang–Rhys factor is a lower bound. The hole is taken from its band's edge, though by this method it first traps itself in this crystal, by 0.83 eV, which would lower the zero-phonon line by as much. In our tests in GaN, this method's emission peaks were 0.15 to 0.9 eV too low.", "No run was made at a negative charge, since the search stops where PBEsol shows no level of the defect's own for more electrons, so such a state isn't ruled out.", "O₂ is taken as no richer than at 1000 K and 1 bar, and all else is at 0 K. With the Fermi level less than 2.39 eV above the valence-band top its energy is below zero, so it would form until it had pushed the Fermi level back.", "Only the nearest neighbours are listed, so longer bonds may be left out. HSE06 often makes so wide a gap too narrow, by a few tenths of an eV or, in the widest, by over 2 eV, so levels may lie further from one edge or both than is given, and one just inside the true gap may be missed. The edges' error also passes into the formation energies of charged states, and of those with a shallow or localised carrier."]}, "run_times": {"this_property": ["Our DFT code, r²SCAN single point (30 atoms, 24 k-points): 13 s on 4 vCPUs (AMD EPYC).", "Our DFT code, HSE06 single point (30 atoms, 12 k-points): 91 s on 16 vCPUs (AMD EPYC).", "Our DFT code, r²SCAN single point with band energies (30 atoms, 40 k-points, bands at 4 k-points): 10 s on 16 vCPUs (AMD EPYC).", "Our DFT code, r²SCAN DFPT Γ-point phonons, permittivity and Born charges with their ground state (30 atoms, 24 k-points, further k-points of its own for the field's response): 84 s on 16 vCPUs (AMD EPYC).", "pydefect, finite-size charge corrections, 10 runs: 2 s each on 4 vCPUs, summing to 20 s.", "Its runs, timed or not, include those on the perfect crystal, and any on an element, but not those behind its hull of competing phases."]}}